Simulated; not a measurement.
{"formula": "Mg2Au8In", "space_group": "Immm", "property": "Bader charges", "method": {"name": "r²SCAN, with Bader's analysis of the density", "program": "our DFT code", "known_error": "In our tests on over 100 crystals, our DFT code's and VASP's mean charges of an element differed by 0.01 e in the median, and by about 0.3 e at most, in perchlorates, where our DFT code's match a calculation with all the electrons."}, "notes": ["Sites are numbered by element in the order of the structure's list, and are given only where an element's atoms differ by 0.05 e or more.", "A Bader charge is not an oxidation state: in a salt it's usually smaller, and in an alloy it also counts how the atoms share the space.", "Our own script averages the atoms' charges, and gives any maximum of the density on a bond between two like atoms of a non-metal or metalloid to those atoms.", "Electrons between the atoms, as in an electride, count as an atom's unless the density has a maximum there.", "The values leave out spin–orbit coupling."], "values": {"mean_charges_e": {"Mg": 1.65, "Au": -0.53, "In": 0.93}, "charges_of_unlike_sites_e": {"Au1": -0.43, "Au2": -0.44, "Au3": -0.63}, "mean_basin_volumes_Å3": {"Mg": 5.5, "Au": 21.8, "In": 15.0}}, "structure": {"cell": {"a": 4.508, "b": 6.791, "c": 13.112}, "sites": [["Mg", "4i", 0, 0, 0.1958], ["Au", "4g", 0, 0.209, 0], ["Au", "4j", 0.5, 0, 0.3311], ["Au", "8l", 0, 0.29, 0.3567], ["In", "2c", 0.5, 0.5, 0]], "relaxed_in": "r²SCAN", "starting_structure": "a calculated one from the Alexandria database"}, "ground_state": {"method": "r²SCAN", "program": "our DFT code", "energy_above_hull_meV_per_atom": 51, "magnetic_order": "none"}, "run_times": {"this_property": ["Our DFT code, r²SCAN single point with Bader charges (11 atoms, 480 k-points): 38 s on 4 vCPUs (AMD EPYC)."]}}